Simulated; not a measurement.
{"subject": "Segregation of Si in place of Co to the coincidence interface of B20 CoSi(001) with O-terminated α-quartz SiO2(0001)", "series": ["Guests in place of Co at the coincidence interface of B20 CoSi(001) with O-terminated α-quartz SiO2(0001), in which the guest changes", "Si in place of Co at the interfaces of CoSi (B20), in which the other material or the faces that meet changes"], "method": "Plane-wave PAW r²SCAN, at a cutoff of 540 eV, with no spin–orbit coupling, zero-point energy or entropy. The periodic cell has 281 sites and one guest for every 1.54 nm² of the interface, 8.8 Å from its images. Its size is fixed, and its second interface, whose atoms are held, is 11.4 Å away across the CoSi. The learned potential PET-MAD proposed forms at the interface from 94 starts. r²SCAN relaxed 7 of those forms, mostly the likeliest to be lowest. The perfect crystal, in a cell of 128 sites, was searched likewise. A guest beside a vacancy wasn't tried, and a large one may lie lower there. Nor was it tried on the sites of the SiO2 or inside that, where it may lie lower. Relaxations ran to 0.015 eV/Å, looser than the program's default, on 3 k-points with a Gaussian smearing of 0.25 eV. Each energy is a single point on 18 k-points, at a smearing of 0.15 eV, with a search for lower electronic states, extrapolated to no smearing. In those the program solves a few k-points and interpolates to the rest, which isn't its default, and the search's trials take a coarser mesh. The other cells' meshes are about as dense. The other methods are such single points on r²SCAN's lowest structures, scaled to their own volume of CoSi: PBEsol (510 eV, lengths × 1.0007) and RPBE (510 eV, lengths × 1.0174). Neighbours are an element's atoms up to 1.25 times as far as its nearest. A segregation energy is a form's energy less that of the guest's lowest form in the perfect crystal, so a negative one means that the interface binds it. The perfect crystal's lowest form was also relaxed in r²SCAN in a cell of 432 sites. That changes its lowest energy by -0.35 eV in r²SCAN, and the segregation energies count from there. PBEsol and RPBE take r²SCAN's change. Whether the guest would dissolve or precipitate isn't tested.", "known_errors": "In our tests on 6 cases at interfaces, twice the area moved the lowest segregation energy by 0.04 eV on average (8% of the mean size, and at most 0.11 eV), and the change in the work of separation by 0.07 eV on average (8% of the mean size, and at most 0.18 eV). Harder searches on other potentials found a form over 0.05 eV lower, in the bulk or at the interface, in none of 20 random cases, and on the faces in 4 of 20. None of those tests had a compound wire or SiO2. ", "lab_check": "Too few measurements could be compared to pass or fail our segregation energies at interfaces. Against the only one, a loosely measured enthalpy at Al's interface with Al₂O₃, r²SCAN bound the guest too weakly, by 57% of the measured size.", "clean_interface": {"method": "r²SCAN", "surface_cells_of_wire_and_partner": [8, 7], "angle_between_their_shortest_lattice_vectors_deg": 0.0, "wire_strain_percent": 0, "partner_principal_strains_percent": [2.9, 1.8], "wire_thickness_A": 11.4, "partner_thickness_A": 11.0, "wire_atoms_in_a_full_layer": 32, "wire_atoms_added_at_the_interface": 2, "wires_outer_layers": [{"atoms": 34, "spacing_from_the_partners_first_layer_A": 1.99}], "pairs_across_the_interface": {"Co-O": {"shortest_A": 1.89, "within_2.3_A": {"pairs_per_nm2": 2.6, "mean_A": 2.13}}, "Co-Si": {"shortest_A": 3.05}, "Si-O": {"shortest_A": 1.63, "within_2.12_A": {"pairs_per_nm2": 9.1, "mean_A": 1.69}}, "Si-Si": {"shortest_A": 2.9}}, "work_of_separation_J_m2": 4.88, "parted_face": "The faces keep the interface's own arrangement or number of atoms, so they aren't both perfect.", "work_of_adhesion_against_a_perfect_face_J_m2": 4.32, "work_of_parting_one_layer_within_the_wire_J_m2": 3.19, "bonds_that_the_partners_bare_face_formed_A": {"O-O": [1.45, 1.45, 1.46, 1.61]}, "partner": "Every layer of it has distorted, by 0.24 to 0.76 Å.", "doubts": ["Some of these results are doubtful; see the notes after them."], "found_by": "learned potentials' searches over translations and the number of the wire's formula units, with the lowest forms relaxed in r²SCAN. The orientation and termination were chosen, and the interface was kept sharp.", "antisites": "The clean interface already has Si on a site of the crystal's Co (0.2 Å from the plane) and Co on a site of the crystal's Si (1.7 Å from the plane). Sites here are named by their atoms in the clean cell. So a guest or vacancy in such an atom's place is really on the other sublattice, and its binding includes that antisite's removal, while the other element in its place restores the crystal's order.", "notes_on_the_results": {"doubts": ["It has an electronic state 2.21 eV a cell below the one in which it was relaxed."]}}, "doubts": ["Some of these results are doubtful; see the notes after them."], "in_the_perfect_crystal": [{"form": "in place of Co", "r²SCAN": {"site_without_the_guest": {"neighbours": "7 Si at a mean 2.35 Å and 6 Co at a mean 2.70 Å", "Voronoi_volume_A3": 10.5}, "guest_to_neighbours_A": {"Si": [2.42, 2.48, 2.48, 2.48, 2.55, 2.55, 2.55], "Co": [2.52, 2.52, 2.52, 2.6, 2.6, 2.6]}, "guest_Voronoi_volume_A3": 11.2, "largest_move_of_the_host_A": 0.18, "guest_Bader_charge_e": 0.26}}], "at_the_interface": [{"form": "in place of Co, 1.7 Å from the plane", "such_places_per_nm2": 0.65, "r²SCAN": {"site_without_the_guest": {"neighbours": "6 Si at a mean 2.53 Å, 5 Co at a mean 2.45 Å and 2 O at a mean 3.18 Å", "Voronoi_volume_A3": 11.5}, "guest_to_neighbours_A": {"Co": [2.21, 2.23, 2.33, 2.38, 2.4], "Si": [2.56, 2.66, 2.69, 2.71, 2.79, 2.81]}, "guest_Voronoi_volume_A3": 12.2, "largest_move_of_the_host_A": 0.3, "guest_Bader_charge_e": 0.36, "segregation_energy_eV": -3.14}}, {"form": "in place of Co, 1.6 Å from the plane", "such_places_per_nm2": 0.65, "r²SCAN": {"site_without_the_guest": {"neighbours": "5 Si at a mean 2.43 Å and 5 Co at a mean 2.64 Å", "Voronoi_volume_A3": 12.6}, "guest_to_neighbours_A": {"Co": [2.27, 2.36, 2.47, 2.49], "Si": [2.4, 2.57, 2.75, 2.79, 2.8]}, "guest_Voronoi_volume_A3": 14.7, "largest_move_of_the_host_A": 0.61, "guest_Bader_charge_e": 0.3, "segregation_energy_eV": -2.67}}, {"form": "in place of Co, 1.8 Å from the plane", "such_places_per_nm2": 0.65, "r²SCAN": {"site_without_the_guest": {"neighbours": "4 Si at a mean 2.29 Å and 7 Co at a mean 2.61 Å", "Voronoi_volume_A3": 11.5}, "guest_to_neighbours_A": {"Co": [2.2, 2.29, 2.35, 2.5, 2.58, 2.67], "Si": [2.46, 2.47, 2.5], "O": [2.98]}, "guest_Voronoi_volume_A3": 12.4, "largest_move_of_the_host_A": 0.92, "guest_Bader_charge_e": 0.41, "segregation_energy_eV": -2.5}}, {"form": "in place of Co, 1.6 Å from the plane", "such_places_per_nm2": 0.65, "r²SCAN": {"site_without_the_guest": {"neighbours": "4 Si at a mean 2.34 Å and 8 Co at a mean 2.73 Å", "Voronoi_volume_A3": 12.8}, "guest_off_that_site_A": 0.46, "guest_to_neighbours_A": {"Co": [2.21, 2.29, 2.32, 2.36, 2.45], "Si": [2.46, 2.55, 2.65, 2.67]}, "guest_Voronoi_volume_A3": 13.1, "largest_move_of_the_host_A": 0.84, "guest_Bader_charge_e": 0.33, "segregation_energy_eV": -2.48}}, {"form": "in place of Co, 1.3 Å from the plane", "such_places_per_nm2": 0.65, "r²SCAN": {"site_without_the_guest": {"neighbours": "5 Si at a mean 2.37 Å and 3 Co at a mean 2.47 Å", "Voronoi_volume_A3": 13.2}, "guest_to_neighbours_A": {"Co": [2.28, 2.44, 2.45], "Si": [2.39, 2.44, 2.47, 2.49], "O": [3.13, 3.44, 3.44, 3.63]}, "guest_Voronoi_volume_A3": 15.2, "largest_move_of_the_host_A": 0.33, "guest_Bader_charge_e": -0.06, "segregation_energy_eV": -2.42}}, {"form": "in place of Co, 1.6 Å from the plane", "such_places_per_nm2": 0.65, "r²SCAN": {"site_without_the_guest": {"neighbours": "1 O at a mean 2.20 Å, 4 Si at a mean 2.36 Å and 6 Co at a mean 2.77 Å", "Voronoi_volume_A3": 12.3}, "guest_off_that_site_A": 0.97, "guest_to_neighbours_A": {"Co": [2.23, 2.27, 2.43, 2.56, 2.62], "Si": [2.39, 2.61, 2.62], "O": [2.91, 3.56]}, "guest_Voronoi_volume_A3": 14.0, "largest_move_of_the_host_A": 0.85, "guest_Bader_charge_e": 0.4, "segregation_energy_eV": -2.32}}, {"form": "in place of Co, 1.9 Å from the plane (the tightest site)", "such_places_per_nm2": 0.65, "r²SCAN": {"site_without_the_guest": {"neighbours": "7 Si at a mean 2.34 Å, 5 Co at a mean 2.67 Å and 2 O at a mean 3.33 Å", "Voronoi_volume_A3": 10.4}, "guest_to_neighbours_A": {"Co": [2.29, 2.32, 2.47, 2.72, 2.76], "Si": [2.34, 2.42, 2.45, 2.48, 2.52, 2.61, 2.73], "O": [3.04]}, "guest_Voronoi_volume_A3": 11.0, "largest_move_of_the_host_A": 0.62, "guest_Bader_charge_e": 0.15, "segregation_energy_eV": -0.23}}], "lowest_form": {"segregation_energy_eV": {"r²SCAN": -3.14, "PBEsol": -3.64, "RPBE": -3.12}, "agreement": "The methods agree on the sign. In r²SCAN, PBEsol and RPBE the interface binds the guest. They span 0.52 eV, or 14% of the largest."}, "cohesion": {"method": "The cell is parted between its two materials by 13 Å of vacuum, with a dipole correction, and relaxed. The change in the work of separation is the guest's energy on the faces less that in its lowest form at the interface (Rice and Wang's measure), so a positive one strengthens it and a negative one embrittles it. This is ideal brittle parting, with no plasticity, and it matters only as far as the guest gathers there. r²SCAN relaxed 3 of the potential's forms on the faces. The two materials stay joined at the cell's second interface.", "lab_check": "This sort missed its lab check, of the sign of a guest's effect on adhesion. With the guest in the lowest form that counted on either face, r²SCAN (in some cases r²SCAN+rVV10) had the right sign in 12 of 13 cases where it lowers a measured adhesion, and in 6 of 11 where it raises one (3 of 11 before we found values on oxides' faces unsound, and stopped counting them). With the guest kept on the wire's face those were 9 of 13 and 9 of 11. Most of the measurements are loose, and a bare face can be far more reactive than a real one.", "doubts": ["The bare oxygen-rich face is far more reactive than a real one, and the lowest way of pairing its oxygens wasn't searched for.", "Some of these results are doubtful; see the notes after them."], "with_the_guest_on_the_face_of_the_wire": {"form": "in place of Co, 1.9 Å beneath the outermost plane of the face of CoSi", "r²SCAN": {"site_without_the_guest": {"neighbours": "4 Si at a mean 2.36 Å and 5 Co at a mean 2.46 Å", "Voronoi_volume_A3": 11.6}, "guest_to_neighbours_A": {"Co": [2.25, 2.28, 2.35, 2.37, 2.58], "Si": [2.35, 2.63, 2.75, 2.83, 2.83]}, "guest_Voronoi_volume_A3": 13.4, "largest_move_of_the_host_A": 0.88, "guest_Bader_charge_e": 0.29, "change_in_work_function_eV": -0.01}}, "with_the_guest_on_the_face_of_the_other_material": "No value is given. That parting may be the easier one.", "notes_on_the_results": {"doubts": ["In r²SCAN, PBEsol and RPBE, on the faces, the cell without the guest is magnetic, and the guest can change its moments.", "The clean CoSi parts more easily within itself, so this isn't where the joint would break, and its own atoms may also gain by staying on the other face.", "So its faces are metastable, and the value of a guest that disturbs them is unsure by up to about 1.7 eV."]}}, "structure": {"about": "The lowest form at the interface, relaxed in r²SCAN, in Å, from the guest outwards. The interface is normal to z.", "cell": [[8.764, 0.0, 0.0], [-4.382, 17.529, 0.0], [0.449, 0.479, 22.386]], "atoms": "Si 0.00 0.00 0.00; Co 2.07 -0.17 0.76; Co -1.44 1.23 -1.18; Co 0.73 -2.21 0.07; Co 0.99 2.15 0.27; Co -0.11 -0.94 -2.21; Si 0.75 1.34 -2.05; Si 2.09 -0.93 -1.36; Si 0.89 -1.21 2.23; Si -1.92 1.58 1.08; Si -2.26 -0.88 -1.38; Si -1.46 -2.28 0.74; O -0.65 -1.07 2.82; Co 2.98 1.23 -1.30; O -2.09 1.01 2.61; Co -1.40 -3.14 -1.38; Si 3.12 1.70 1.31; Si 0.75 -3.08 -2.16; Si 3.09 -2.18 0.86; Si -1.45 0.02 3.72; Co 2.05 0.01 -3.47; Co -0.12 3.44 -2.18; Co -1.43 3.77 0.65; Si 0.71 3.56 1.97; Co -3.55 -2.15 -0.12; Co -2.31 0.00 -3.49; Si 2.03 3.48 -1.36; Co -3.69 2.20 0.01; O 1.56 -1.69 3.64; Si 4.33 -0.08 0.17; Si -1.44 2.13 -3.50; Si -0.08 -0.08 -4.34; Si -2.27 3.43 -1.42; Si -0.11 -4.41 0.13; Si -3.65 1.30 -2.12; Si -1.45 -2.24 -3.57; Co 2.97 -3.13 -1.24; O -0.77 3.73 2.76; O -0.46 0.89 4.64; O 3.46 1.69 2.93; Co 4.21 -0.95 -2.23; Co 0.81 4.80 0.13; Co -2.28 -4.31 0.82; Co 0.81 2.17 -4.38; Co 3.10 3.84 0.53; O 3.10 -3.20 2.26; Co 0.79 -2.20 -4.43; Co 2.04 -4.52 0.90; Si 2.95 2.15 -3.50; Si 2.93 -2.26 -3.55; O 1.66 3.58 3.31; Si -3.65 -3.10 -2.20; O -2.48 -0.82 4.61; Si 2.75 -2.76 3.81; Si 2.73 2.61 4.04; O 2.03 1.64 5.12; Co -0.10 -5.31 -2.23; Si -3.57 4.56 0.40; Si 2.11 -5.27 -1.38; O -2.60 -4.49 2.70; Si -2.24 -5.26 -1.39; Si 0.68 1.05 5.77; Co -1.38 5.64 -1.20; Co -1.37 1.24 -5.65; Co 2.07 4.39 -3.46; Co 2.07 -4.39 -3.51; Co -2.32 4.38 -3.46; Co -3.58 2.18 -4.38; Si -0.06 4.34 -4.27; Co -2.31 -4.40 -3.54; Si 0.77 5.71 -2.01; Co -4.54 3.47 -2.15; Co -3.59 -2.21 -4.43; O -0.43 -4.38 4.33; Si 2.11 -0.89 -5.74; Si 4.36 -4.42 0.01; Si -4.45 -0.06 -4.34; Si -0.06 -4.45 -4.38; Si -2.28 -0.88 -5.80; Si -1.40 4.84 3.79; O 4.01 -2.06 4.48; O 1.04 -0.38 6.41; Co 3.00 1.26 -5.63; O 2.17 -3.97 4.71; Si 0.97 -6.11 2.11; Si -1.74 6.24 1.18; Si -1.59 -5.26 3.63; Co 0.78 -6.59 -0.04; Co -1.36 -3.12 -5.70; O -2.41 4.04 4.74; Si 0.74 1.33 -6.53; Si -1.43 -6.52 0.87; Co -0.14 -0.95 -6.67; Si -3.59 -1.60 5.48; O -0.71 -6.30 2.59; Si 2.26 6.43 0.87; O -2.03 5.97 2.82; Si 0.74 -4.21 5.44; Si 2.13 3.51 -5.70; O 0.36 -2.95 6.38; Si -2.27 3.50 -5.68; Si -3.63 5.70 -2.09; Co 3.02 -3.12 -5.69; Co 4.26 -5.33 -2.25; O 0.14 2.08 6.89; Co 0.11 7.20 0.28; Si 3.10 -6.51 0.60; O -3.34 1.92 6.12; O -0.29 5.56 4.69; Si 0.77 -3.05 -6.62; Co -0.12 3.49 -6.48; Si 0.58 -1.64 7.30; O -3.03 -2.92 6.23; Si -1.46 6.51 -3.48; Si -3.62 3.44 5.63; Si -4.45 4.33 -4.30; Si 4.32 -4.46 -4.38; Si -3.64 1.28 -6.56; Co -3.59 6.75 -0.08; Si -1.42 -6.62 -3.58; Co -1.35 -7.45 -1.38; O 1.62 -6.67 3.49; O -4.95 3.54 4.76; Si 0.77 -7.49 -2.19; Co 4.26 -0.90 -6.54; Co 0.83 6.59 -4.38; Co 0.82 -6.59 -4.45; O 1.21 4.49 6.54; Co 1.98 -0.02 -7.79; O 4.63 -0.56 6.59; Co -1.34 5.65 -5.61; Si 2.13 -5.25 -5.77; Si 2.95 -6.64 -3.57; Si -3.65 -3.08 -6.58; Co -0.07 7.81 -2.26; O -2.28 -6.24 4.72; Si -2.25 -5.27 -5.79; O -0.80 -1.26 8.04; Co -5.77 5.69 -1.21; Co 3.02 -7.51 -1.37; Si 2.11 7.83 -1.35; Si -3.80 0.87 7.27; Si 0.87 5.85 5.76; Co -2.20 0.06 -7.96; Si -2.13 7.88 -1.29; Si -1.41 2.23 -7.89; O 2.23 6.31 5.00; Co 5.23 -6.52 -0.08; Si 0.58 3.46 7.61; Si -1.42 -2.25 -8.01; O 0.86 -5.55 6.30; Co -0.11 -5.30 -6.60; Si 2.56 7.31 3.78; Co -4.53 3.47 -6.53; Co -3.56 6.58 -4.40; Si 0.78 5.71 -6.52; Si 0.39 8.44 2.09; O -2.59 0.69 8.34; O 1.74 -1.93 8.38; Si 2.97 -2.17 -7.97; Si 2.97 2.09 -8.00; O 3.61 1.36 8.00; Si -0.11 0.22 -8.92; Co 0.79 2.30 -8.60; O 1.19 8.17 3.51; Co 2.12 -8.74 0.88; O -3.85 4.33 6.95; O -5.89 6.48 2.42; Si 2.73 -7.71 4.02; Co 2.12 4.39 -7.77; Co -2.29 4.38 -7.74; Si -1.53 -0.28 9.09; Co 2.17 -4.31 -7.88; O -0.74 4.14 8.24; Co 0.83 -2.23 -8.95; O 3.89 -6.94 4.79; Co -2.32 -4.39 -7.88; Co -4.52 7.84 -2.23; Si 5.17 -7.49 -2.13; Si -5.81 6.51 -3.49; O 1.72 3.12 8.71; Si -3.63 5.72 -6.55; O 3.34 -8.43 2.67; Co 4.26 -5.31 -6.61; Co -1.33 -7.51 -5.69; Co 5.21 -6.60 -4.48; Co -3.56 -2.02 -8.61; Co -3.57 2.32 -8.53; O 3.85 -3.50 8.00; Co 2.10 -8.79 -3.49; O -2.38 -4.18 8.44; O 0.37 7.03 6.76; Si -0.13 -4.36 -8.74; Co -5.73 5.66 -5.65; Si -0.04 -8.82 -4.36; Si 5.22 -4.01 7.33; Si 0.00 4.44 -8.82; Si -4.61 8.74 0.20; Si 2.88 2.12 9.22; O 4.92 -5.44 6.65; Co 3.02 -7.51 -5.71; O -0.44 0.61 9.89; Si 2.92 -2.76 9.09; O -3.78 6.87 6.14; Si 0.49 -6.72 7.36; Si 0.79 -7.43 -6.64; Si 2.14 7.88 -5.76; Si -2.25 7.89 -5.77; Si 5.23 -6.66 5.65; Si -3.92 5.87 7.40; O -2.39 8.69 4.89; Co -0.11 7.88 -6.58; Si -1.42 6.44 -7.89; Si -3.64 0.41 -9.64; O 0.28 -0.86 -10.28; O -0.84 -6.32 8.18; O -0.01 1.48 -10.30; O 0.15 -8.08 6.56; O 2.15 1.03 10.19; O -2.34 -1.22 10.14; O -4.96 8.24 4.26; Si -1.40 -6.62 -8.08; Co 6.22 -8.56 0.52; Si -1.59 5.16 9.16; O -2.62 6.09 8.34; Si -3.87 8.32 5.46; Si -1.44 -5.24 9.22; O 3.82 -1.69 9.91; Si 4.32 -8.82 -4.38; Si 2.93 -6.63 -7.97; Si -4.45 4.45 -8.82; Co 0.80 6.62 -8.56; O -0.24 -4.45 9.94; Co 0.80 -6.42 -8.77; O 1.77 -6.84 8.33; O 0.15 -3.71 -10.29; Si 4.33 -4.20 -9.14; Si 0.76 0.82 10.96; O 2.29 -3.82 10.12; O -3.38 1.85 -10.53; Co -4.48 7.87 -6.63; Si 5.12 -7.46 -6.65; O -2.42 4.22 10.17; Si 0.71 8.43 7.50; O -0.20 4.55 -10.46; Co 6.45 -8.76 -3.53; O -4.75 2.95 10.01; O -5.34 6.08 8.15; Co -3.57 6.62 -8.72; Si -3.75 -1.36 10.91; O -0.57 6.23 9.81; O -4.52 -0.41 -10.76; O 5.62 -8.01 6.43; O 4.73 -2.97 -10.31; Si 1.03 -4.39 10.96; Si -5.79 6.51 -8.05; Co -2.25 -8.77 -7.81; O 1.88 8.21 8.57; Co 2.15 -8.79 -7.95; Co 5.17 -6.48 -8.78; Si -3.62 3.54 10.97; O -2.36 -6.04 10.29; O -4.78 4.11 -10.42; Si 2.86 -7.64 9.21; O 2.00 6.34 10.39; O 0.90 -6.22 -10.66; Si -0.03 -8.64 -8.88; O 3.76 -8.52 8.20; O 4.27 -5.41 -10.38; Si -0.33 8.41 -9.27; O 3.84 -6.59 9.99; Si 0.50 6.33 11.00; O -0.13 7.22 -10.50; O -3.42 6.50 -10.56; Si -5.90 7.12 9.26; O -4.59 7.86 9.81; Si 4.99 -6.22 11.03; O -0.40 -8.75 -10.48; O 4.74 -7.85 -10.17; O -2.24 8.94 10.26; Si -3.51 8.21 10.96"}, "notes_on_the_results": {"doubts": ["r²SCAN gives CoSi moments here that are probably that functional's error, and which have moved its values at such interfaces by up to about 30%. So the other methods are the better guide.", "In r²SCAN, PBEsol and RPBE, at the interface, the cell without the guest is magnetic, which may be an artefact."]}, "run_times": ["relaxations with the learned potential PET-MAD, which propose the guest's sites, 3 runs (128 to 281 atoms): 85 to 1,941 s each on 16 vCPUs (AMD EPYC, Intel Xeon).", "r²SCAN relaxation, 3 runs (128 atoms): 76 to 210 s each on 8 vCPUs (AMD EPYC).", "r²SCAN single point, with a search for lower electronic states, in the DFT code, 22 runs (128 to 281 atoms): 32 to 829 s each on one H200.", "PBEsol stresses of the perfect crystal, for its lattice, in the DFT code (8 atoms): 11 s on 16 vCPUs (AMD EPYC).", "PBEsol single point, with a search for lower electronic states, in the DFT code (128 atoms): 198 s on 16 vCPUs (AMD EPYC).", "PBEsol single point, with a search for lower electronic states, in the DFT code, 3 runs (128 to 281 atoms): 22 to 103 s each on one H200.", "RPBE stresses of the perfect crystal, for its lattice, in the DFT code (8 atoms): 11 s on 16 vCPUs (AMD EPYC).", "RPBE single point, with a search for lower electronic states, in the DFT code (128 atoms): 264 s on 16 vCPUs (AMD EPYC).", "RPBE single point, with a search for lower electronic states, in the DFT code (128 atoms): 27 s on one H100.", "r²SCAN relaxation, 31 runs (281 atoms): 19 to 268 s each on one H200.", "r²SCAN relaxation, in which at least one calculation stopped for want of memory: 3,009 s on 16 vCPUs (AMD EPYC).", "r²SCAN single point, with a search for lower electronic states, in the DFT code, 5 runs (128 to 432 atoms): 41 to 974 s each on one H100.", "PBEsol single point, with a search for lower electronic states, in the DFT code, 2 runs (281 atoms): 80 to 112 s each on one H100.", "RPBE single point, with a search for lower electronic states, in the DFT code, 4 runs (281 atoms): 36 to 115 s each on one H200.", "r²SCAN relaxation (432 atoms): 21 s on one H100."]}